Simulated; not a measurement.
{"subject": "A step of wet etching: the Si–O bond of SiF₃–OSi(OH)₃, attacked in water by HF with H₃PO₄, with 3 further water molecules", "context": "The cluster is a free molecule that stands for one site of SiO₂, with no lattice to hold it. The etchant is met in hot phosphoric acid with a fluoride. Clusters and etchants are crossed systematically, so this needn't be a workable etch, and one step's rate isn't a film's etch rate.", "cluster_smiles": "O[Si](O)(O)[O:2][Si:1](F)(F)F", "etchant_smiles": "[FH:3].OP(O)(O)=O", "numbered_atoms": "1 is the centre, 2 leaves it, and 3 or an atom like it attacks. Protons on N, O, S and halogens are free to move, so the names are of the starting forms.", "total_charge": 0, "method": {"search": "A learned potential (OrbMol-v2), with a correction for the solvent that we fitted to DFT, searched at random for the complexes, intermediates and saddles, with protons passing directly or by way of the other molecules. It kept only paths on which the named etchant breaks the named bond, though a water may bind the centre too, and which leave the cluster's other bonds whole. So an attack by another of the molecules, on another bond or on a capping group may be faster. Most of that search ran on a quicker network that we taught to copy the potential, which then refined the lowest. All structures are closed shells, so no path by way of radicals, or of the solid's own electrons and holes, was searched.", "structures_and_vibrations": "B3LYP-D4 in PySCF, in a C-PCM continuum of water with SMD's radii (but at least 2 Å for metals), then converged the lowest candidates, followed each saddle downhill to both its ends by relaxations in short steps, and gave the vibrations, by differences of its forces. Its basis is def2-SVP on H to F, and def2-TZVP on heavier atoms without the main groups' f functions, with diffuse functions on N, chalcogens and halogens. Every structure, vibration and energy here is from DFT or beyond. ", "energies": "Final energies are single points by PySCF, in the def2-TZVPD basis with density fitting, in SMD's continuum of water at 25 °C, with SMD18's radii for Br and I and at least 2 Å for each metal. Elements past Kr have def2's scalar-relativistic core potentials, and there is no other relativity, no spin–orbit coupling and no counterpoise correction. The second continuum is C-PCM, with 1.2 times the van der Waals radii (1.32 Å for H, and at least 2.4 Å for metals) and no surface tensions. The values in a vacuum are on the same structures. There most ions with two or more negative charges don't bind their last electrons, which only the basis holds in. CCSD(T) is a composite estimate of its basis limit in a vacuum, with ωB97M-V's solvation energy added: Hartree–Fock in quadruple zeta, MP2's correlation extrapolated from triple and quadruple zeta (both by PySCF), and Psi4's DLPNO-CCSD(T) less its local MP2 in triple zeta, with its normal cut-offs, but for a tight one on pairs and looser ones on triples. The bases are jun-cc-pV(n+d)Z for H, B to F and Al to Cl, cc-pwCVnZ for the d block, and aug-cc-pwCVnZ less its highest diffuse shell for the heavier p block, with core potentials from Cu on. The d block's outer cores and the heavier p block's d shells are correlated, and other cores are frozen. On 14 small reactions of ours, the local approximation was 0.014 eV (0.6% of their mean size) from canonical CCSD(T) on average, and at most 0.04 eV (3%), and bound every complex a little too weakly.", "charges_and_bond_orders": "Charges, Wiberg's bond orders (both in intrinsic atomic orbitals) and frontier levels are ωB97M-V's in SMD. Atoms are numbered by their lines in that point's own structure, and angles are in degrees.", "free_energies": "A free energy adds to each method's energy the zero-point and thermal terms of a rigid rotor and harmonic oscillator, with Grimme's free-rotor entropy for soft modes, at 1 mol/L. Each state is the lowest arrangement that was found for it, with no symmetry number or entropy of conformers, so values are for one bond. Changes of conformer and of hydrogen bonds, the moves of protons away from an intermediate's centre or within the reactants' and products' complexes, and a metal's uptake of water are all taken to be fast.", "barriers_and_rates": "The barrier is the largest rise in free energy along the path, from the separate reactants, their complex, or any intermediate that is reached before that rise's top. B3LYP-D4, with estimated thermal terms, judges which minima off the path are so reached. But where such a minimum seemed deep enough to raise the barrier, and its way in lay within about 30 kJ/mol of that top, ωB97M-V at 25 °C settles it for all methods. Every method's barrier is along the path that is lowest by ωB97M-V, which needn't be its own lowest. Rates are Eyring's, with no tunnelling or recrossing. The continuum is that of pure water at 25 °C at every temperature, which is a rough stand-in for a hot or concentrated bath, and its own entropy is counted in the energy. Bringing molecules together costs a gas's entropy here, so a barrier from the separate reactants probably grows too fast with temperature, by roughly 15 kJ/mol in 100 K, and these rates give no reliable activation energy."}, "known_errors": "These calculations missed their check against measurements, in every method. On 31 measured rates of molecules in water, ωB97M-V's barriers are 13 kJ/mol (17%) off on average, which is over a hundredfold in rate. It orders 49 of 53 clearly different pairs of molecules' rates rightly, but its differences are about as far off as the measured ones are large. Against 19 etch rates of Si, Ge and their compounds, each taken as one site's barrier, it's 27 kJ/mol (30%) off, and orders only 16 of 21 clear pairs rightly, so it doesn't predict selectivities. Its 22 activation energies are 30 kJ/mol (51%) too low on average. No molecule tested an oxidation, fluoride's attack on Si, or any bond of Si or Ge but Si–O, and nothing tested HfO₂, ZrO₂, a low-k film or any III–V compound but AlN. For Si–O bonds, ωB97M-V's barriers are 13 kJ/mol (19%) too high on average for four methylsiloxanes with H₃O⁺ and OH⁻, but 30 (30%) too low against six etch rates of silica. In our own tests, three new searches in place of the one, with an earlier and less thorough way of following them up, moved 102 barriers by 4 kJ/mol (6%) on average, 13 of them by over 10, and by at most 26. Converging and vibrating the structures again in a triple-zeta basis on every atom moved 21 smaller cases' barriers by 1.2 kJ/mol (1.4%) on average, and by at most 4. The forces leave out the grid's response. Adding it, on a finer grid, moved 34 structures' free energies by 0.3 kJ/mol on average (0.4% of a typical barrier), and by at most 3.", "separate_reactants": {"about": "The zero of every level is the cluster alone at 1 mol/L, and the etchant together with its waters at 1 mol/L, each in the continuum. That leaves out the coming together of HF and H₃PO₄ from a dilute bath, whose free energy is +3 kJ/mol by ωB97M-V at 1 mol/L, from three waters round each.", "cluster": {"centre": "Si6", "centre's_charge": 2.16, "centre's_neighbours": [{"atoms": "Si6–O5", "group": "O(Si), which leaves", "length_ang": 1.58, "bond_order": 0.79, "charge": -1.03, "hydrogen_bonds_accepted": 0}, {"atoms": "Si6–F7", "group": "F", "length_ang": 1.584, "bond_order": 0.66, "charge": -0.57, "hydrogen_bonds_accepted": 0, "angle_from_the_leaving_atom": 112}, {"atoms": "Si6–F8", "group": "F", "length_ang": 1.582, "bond_order": 0.67, "charge": -0.57, "hydrogen_bonds_accepted": 0, "angle_from_the_leaving_atom": 111}, {"atoms": "Si6–F9", "group": "F", "length_ang": 1.584, "bond_order": 0.66, "charge": -0.57, "hydrogen_bonds_accepted": 0, "angle_from_the_leaving_atom": 112}], "highest_filled_eV": -11.769, "lowest_empty_eV": 0.443, "imaginary_modes_counted_as_real_per_cm": ["36i"]}, "etchant_with_its_waters": {"molecules": "H₃PO₄ + HF + 3 H₂O", "highest_filled_eV": -11.449}}, "mechanism": "associative: the centre takes a new group, and the bond breaks afterwards", "lowest_path_found": [{"point": "the reactants' complex", "molecules": "Si₂H₃O₄F₃ + H₂PO₄⁻ + F⁻ + 2 H₃O⁺ + H₂O", "free_energy_at_25_C_kJ_per_mol": {"PBE0-D3(BJ)": 19.3, "r²SCAN-D4": 12.3, "LC-ωPBE-D3(BJ)": 25.1, "ωB97M-V in C-PCM": 42.0}, "energy_without_thermal_terms_by_ωB97M-V_kJ_per_mol": -41.0, "centre": "Si6", "centre's_charge": 2.13, "centre's_neighbours": [{"atoms": "Si6–O5", "group": "O(Si), which leaves", "length_ang": 1.579, "bond_order": 0.78, "charge": -1.02, "hydrogen_bonds_accepted": 0}, {"atoms": "Si6–F7", "group": "F", "length_ang": 1.595, "bond_order": 0.65, "charge": -0.57, "hydrogen_bonds_accepted": 0, "angle_from_the_leaving_atom": 109}, {"atoms": "Si6–F8", "group": "F", "length_ang": 1.582, "bond_order": 0.66, "charge": -0.56, "hydrogen_bonds_accepted": 0, "angle_from_the_leaving_atom": 114}, {"atoms": "Si6–F9", "group": "F", "length_ang": 1.583, "bond_order": 0.66, "charge": -0.56, "hydrogen_bonds_accepted": 0, "angle_from_the_leaving_atom": 114}]}, {"point": "saddle 1", "what": "Between the two ends of its descents, Si6–F10 forms and H24 moves from O17 to O13.", "unstable_mode_per_cm": "67i", "that_mode_mostly_changes": ["Si6–F10"], "free_energy_at_25_C_kJ_per_mol": {"ωB97M-V": 34.6, "PBE0-D3(BJ)": 28.0, "r²SCAN-D4": 19.7, "LC-ωPBE-D3(BJ)": 32.6, "ωB97M-V in C-PCM": 49.7}, "energy_without_thermal_terms_by_ωB97M-V_kJ_per_mol": -40.0, "centre": "Si6", "centre's_charge": 2.1, "centre's_neighbours": [{"atoms": "Si6–O5", "group": "O(Si), which leaves", "length_ang": 1.588, "bond_order": 0.76, "charge": -1.02, "hydrogen_bonds_accepted": 0}, {"atoms": "Si6–F7", "group": "F", "length_ang": 1.59, "bond_order": 0.65, "charge": -0.57, "hydrogen_bonds_accepted": 0, "angle_from_the_leaving_atom": 117}, {"atoms": "Si6–F8", "group": "F", "length_ang": 1.59, "bond_order": 0.65, "charge": -0.57, "hydrogen_bonds_accepted": 0, "angle_from_the_leaving_atom": 117}, {"atoms": "Si6–F9", "group": "F", "length_ang": 1.615, "bond_order": 0.61, "charge": -0.59, "hydrogen_bonds_accepted": 0, "angle_from_the_leaving_atom": 104}, {"atoms": "Si6–F10", "group": "F", "length_ang": 2.359, "bond_order": 0.16, "charge": -0.59, "hydrogen_bonds_accepted": 2, "angle_from_the_leaving_atom": 81}], "other_changing_bonds": [{"atoms": "O13–H24", "length_ang": 1.446, "bond_order": 0.23}, {"atoms": "O17–H24", "length_ang": 1.051, "bond_order": 0.6}], "other_imaginary_modes_counted_as_real_per_cm": ["19i"]}, {"point": "intermediate 1", "what": "an adduct", "molecules": "Si₂H₃O₄F₄⁻ + H₃PO₄ + H₃O⁺ + 2 H₂O", "free_energy_at_25_C_kJ_per_mol": {"ωB97M-V": 4.3, "PBE0-D3(BJ)": 2.1, "r²SCAN-D4": -2.7, "LC-ωPBE-D3(BJ)": 5.5, "ωB97M-V in C-PCM": 19.8}, "energy_without_thermal_terms_by_ωB97M-V_kJ_per_mol": -80.2, "centre": "Si6", "centre's_charge": 2.06, "centre's_neighbours": [{"atoms": "Si6–O5", "group": "O(Si), which leaves", "length_ang": 1.637, "bond_order": 0.69, "charge": -1.03, "hydrogen_bonds_accepted": 0}, {"atoms": "Si6–F7", "group": "F", "length_ang": 1.63, "bond_order": 0.61, "charge": -0.59, "hydrogen_bonds_accepted": 0, "angle_from_the_leaving_atom": 120}, {"atoms": "Si6–F8", "group": "F", "length_ang": 1.645, "bond_order": 0.58, "charge": -0.59, "hydrogen_bonds_accepted": 1, "angle_from_the_leaving_atom": 117}, {"atoms": "Si6–F9", "group": "F", "length_ang": 1.674, "bond_order": 0.54, "charge": -0.64, "hydrogen_bonds_accepted": 0, "angle_from_the_leaving_atom": 94}, {"atoms": "Si6–F10", "group": "F", "length_ang": 1.734, "bond_order": 0.47, "charge": -0.59, "hydrogen_bonds_accepted": 1, "angle_from_the_leaving_atom": 93}]}, {"point": "saddle 2", "what": "Between the two ends of its descents, Si6–O17 forms.", "unstable_mode_per_cm": "56i", "that_mode_mostly_changes": ["Si6–O17"], "free_energy_at_25_C_kJ_per_mol": {"ωB97M-V": 26.0, "PBE0-D3(BJ)": 32.9, "r²SCAN-D4": 21.9, "LC-ωPBE-D3(BJ)": 30.1, "ωB97M-V in C-PCM": 44.0}, "energy_without_thermal_terms_by_ωB97M-V_kJ_per_mol": -55.4, "centre": "Si6", "centre's_charge": 2.04, "centre's_neighbours": [{"atoms": "Si6–O5", "group": "O(Si), which leaves", "length_ang": 1.692, "bond_order": 0.62, "charge": -1.01, "hydrogen_bonds_accepted": 1}, {"atoms": "Si6–F7", "group": "F", "length_ang": 1.706, "bond_order": 0.5, "charge": -0.59, "hydrogen_bonds_accepted": 1, "angle_from_the_leaving_atom": 87}, {"atoms": "Si6–F8", "group": "F", "length_ang": 1.644, "bond_order": 0.59, "charge": -0.6, "hydrogen_bonds_accepted": 0, "angle_from_the_leaving_atom": 148}, {"atoms": "Si6–F9", "group": "F", "length_ang": 1.679, "bond_order": 0.53, "charge": -0.61, "hydrogen_bonds_accepted": 0, "angle_from_the_leaving_atom": 91}, {"atoms": "Si6–F10", "group": "F", "length_ang": 1.624, "bond_order": 0.6, "charge": -0.6, "hydrogen_bonds_accepted": 0, "angle_from_the_leaving_atom": 107}, {"atoms": "Si6–O17", "group": "OH₂", "length_ang": 2.865, "bond_order": 0.06, "charge": -0.69, "hydrogen_bonds_accepted": 1, "angle_from_the_leaving_atom": 76}]}, {"point": "intermediate 2", "what": "an adduct", "molecules": "Si₂H₅O₅F₄⁻ + H₃PO₄ + H₃O⁺ + H₂O", "free_energy_at_25_C_kJ_per_mol": {"ωB97M-V": 10.2, "PBE0-D3(BJ)": 20.0, "r²SCAN-D4": 9.1, "LC-ωPBE-D3(BJ)": 12.5, "ωB97M-V in C-PCM": 34.6}, "energy_without_thermal_terms_by_ωB97M-V_kJ_per_mol": -77.5, "centre": "Si6", "centre's_charge": 1.98, "centre's_neighbours": [{"atoms": "Si6–O5", "group": "O(Si), which leaves", "length_ang": 1.717, "bond_order": 0.56, "charge": -1.04, "hydrogen_bonds_accepted": 0}, {"atoms": "Si6–F7", "group": "F", "length_ang": 1.742, "bond_order": 0.45, "charge": -0.59, "hydrogen_bonds_accepted": 1, "angle_from_the_leaving_atom": 88}, {"atoms": "Si6–F8", "group": "F", "length_ang": 1.671, "bond_order": 0.54, "charge": -0.64, "hydrogen_bonds_accepted": 0, "angle_from_the_leaving_atom": 95}, {"atoms": "Si6–F9", "group": "F", "length_ang": 1.687, "bond_order": 0.53, "charge": -0.64, "hydrogen_bonds_accepted": 0, "angle_from_the_leaving_atom": 171}, {"atoms": "Si6–F10", "group": "F", "length_ang": 1.687, "bond_order": 0.52, "charge": -0.64, "hydrogen_bonds_accepted": 0, "angle_from_the_leaving_atom": 93}, {"atoms": "Si6–O17", "group": "OH₂", "length_ang": 1.95, "bond_order": 0.36, "charge": -0.69, "hydrogen_bonds_accepted": 0, "angle_from_the_leaving_atom": 87}]}, {"point": "saddle 3", "what": "Between the two ends of its descents, H28 moves from O13 to O5.", "unstable_mode_per_cm": "229i", "that_mode_mostly_changes": ["O13–H28", "O5–H28"], "free_energy_at_25_C_kJ_per_mol": {"ωB97M-V": 8.1, "PBE0-D3(BJ)": 15.5, "r²SCAN-D4": 0.5, "LC-ωPBE-D3(BJ)": 8.1, "ωB97M-V in C-PCM": 28.4}, "energy_without_thermal_terms_by_ωB97M-V_kJ_per_mol": -73.6, "note": "By ωB97M-V, with the thermal terms, it lies under a neighbouring minimum, and so is no barrier from that side.", "centre": "Si6", "centre's_charge": 2.0, "centre's_neighbours": [{"atoms": "Si6–O5", "group": "OH(Si), which leaves", "length_ang": 1.837, "bond_order": 0.44, "charge": -0.89, "hydrogen_bonds_accepted": 0}, {"atoms": "Si6–F7", "group": "F", "length_ang": 1.685, "bond_order": 0.51, "charge": -0.62, "hydrogen_bonds_accepted": 1, "angle_from_the_leaving_atom": 88}, {"atoms": "Si6–F8", "group": "F", "length_ang": 1.689, "bond_order": 0.5, "charge": -0.62, "hydrogen_bonds_accepted": 0, "angle_from_the_leaving_atom": 86}, {"atoms": "Si6–F9", "group": "F", "length_ang": 1.665, "bond_order": 0.55, "charge": -0.63, "hydrogen_bonds_accepted": 0, "angle_from_the_leaving_atom": 172}, {"atoms": "Si6–F10", "group": "F", "length_ang": 1.66, "bond_order": 0.56, "charge": -0.62, "hydrogen_bonds_accepted": 0, "angle_from_the_leaving_atom": 92}, {"atoms": "Si6–O17", "group": "OH₂", "length_ang": 1.915, "bond_order": 0.39, "charge": -0.69, "hydrogen_bonds_accepted": 0, "angle_from_the_leaving_atom": 86}], "other_changing_bonds": [{"atoms": "O5–H28", "length_ang": 1.132, "bond_order": 0.48}, {"atoms": "O13–H28", "length_ang": 1.298, "bond_order": 0.34}]}, {"point": "intermediate 3", "what": "an adduct", "molecules": "Si₂H₆O₅F₄ + H₂PO₄⁻ + H₃O⁺ + H₂O", "free_energy_at_25_C_kJ_per_mol": {"ωB97M-V": 11.9, "PBE0-D3(BJ)": 19.9, "r²SCAN-D4": 5.4, "LC-ωPBE-D3(BJ)": 12.8, "ωB97M-V in C-PCM": 31.9}, "energy_without_thermal_terms_by_ωB97M-V_kJ_per_mol": -73.1, "centre": "Si6", "centre's_charge": 2.0, "centre's_neighbours": [{"atoms": "Si6–O5", "group": "OH(Si), which leaves", "length_ang": 1.884, "bond_order": 0.4, "charge": -0.87, "hydrogen_bonds_accepted": 0}, {"atoms": "Si6–F7", "group": "F", "length_ang": 1.674, "bond_order": 0.52, "charge": -0.62, "hydrogen_bonds_accepted": 1, "angle_from_the_leaving_atom": 87}, {"atoms": "Si6–F8", "group": "F", "length_ang": 1.676, "bond_order": 0.52, "charge": -0.62, "hydrogen_bonds_accepted": 0, "angle_from_the_leaving_atom": 86}, {"atoms": "Si6–F9", "group": "F", "length_ang": 1.66, "bond_order": 0.56, "charge": -0.63, "hydrogen_bonds_accepted": 0, "angle_from_the_leaving_atom": 175}, {"atoms": "Si6–F10", "group": "F", "length_ang": 1.659, "bond_order": 0.56, "charge": -0.62, "hydrogen_bonds_accepted": 0, "angle_from_the_leaving_atom": 90}, {"atoms": "Si6–O17", "group": "OH₂", "length_ang": 1.903, "bond_order": 0.39, "charge": -0.68, "hydrogen_bonds_accepted": 0, "angle_from_the_leaving_atom": 87}]}, {"point": "saddle 4", "what": "Between the two ends of its descents, H26 moves from O17 to O16.", "unstable_mode_per_cm": "187i", "that_mode_mostly_changes": ["O17–H26", "O16–H26"], "free_energy_at_25_C_kJ_per_mol": {"ωB97M-V": 22.1, "PBE0-D3(BJ)": 32.0, "r²SCAN-D4": 16.9, "LC-ωPBE-D3(BJ)": 24.3, "ωB97M-V in C-PCM": 34.4}, "energy_without_thermal_terms_by_ωB97M-V_kJ_per_mol": -56.8, "note": "By ωB97M-V, with the thermal terms, it lies under a neighbouring minimum, and so is no barrier from that side.", "centre": "Si6", "centre's_charge": 1.99, "centre's_neighbours": [{"atoms": "Si6–O5", "group": "OH(Si), which leaves", "length_ang": 1.93, "bond_order": 0.36, "charge": -0.83, "hydrogen_bonds_accepted": 0}, {"atoms": "Si6–F7", "group": "F", "length_ang": 1.665, "bond_order": 0.55, "charge": -0.63, "hydrogen_bonds_accepted": 0, "angle_from_the_leaving_atom": 178}, {"atoms": "Si6–F8", "group": "F", "length_ang": 1.674, "bond_order": 0.53, "charge": -0.64, "hydrogen_bonds_accepted": 0, "angle_from_the_leaving_atom": 87}, {"atoms": "Si6–F9", "group": "F", "length_ang": 1.724, "bond_order": 0.47, "charge": -0.59, "hydrogen_bonds_accepted": 1, "angle_from_the_leaving_atom": 88}, {"atoms": "Si6–F10", "group": "F", "length_ang": 1.686, "bond_order": 0.52, "charge": -0.62, "hydrogen_bonds_accepted": 0, "angle_from_the_leaving_atom": 86}, {"atoms": "Si6–O17", "group": "OH", "length_ang": 1.772, "bond_order": 0.52, "charge": -0.81, "hydrogen_bonds_accepted": 1, "angle_from_the_leaving_atom": 85}], "other_changing_bonds": [{"atoms": "O16–H26", "length_ang": 1.143, "bond_order": 0.48}, {"atoms": "O17–H26", "length_ang": 1.283, "bond_order": 0.35}], "other_imaginary_modes_counted_as_real_per_cm": ["18i"]}, {"point": "intermediate 4", "what": "an adduct", "molecules": "Si₂H₅O₅F₄⁻ + H₃PO₄ + H₃O⁺ + H₂O", "free_energy_at_25_C_kJ_per_mol": {"ωB97M-V": 23.2, "PBE0-D3(BJ)": 33.6, "r²SCAN-D4": 19.6, "LC-ωPBE-D3(BJ)": 26.3, "ωB97M-V in C-PCM": 37.0}, "energy_without_thermal_terms_by_ωB97M-V_kJ_per_mol": -61.4, "centre": "Si6", "centre's_charge": 1.99, "centre's_neighbours": [{"atoms": "Si6–O5", "group": "OH(Si), which leaves", "length_ang": 1.985, "bond_order": 0.33, "charge": -0.84, "hydrogen_bonds_accepted": 0}, {"atoms": "Si6–F7", "group": "F", "length_ang": 1.664, "bond_order": 0.55, "charge": -0.63, "hydrogen_bonds_accepted": 0, "angle_from_the_leaving_atom": 177}, {"atoms": "Si6–F8", "group": "F", "length_ang": 1.676, "bond_order": 0.53, "charge": -0.64, "hydrogen_bonds_accepted": 0, "angle_from_the_leaving_atom": 86}, {"atoms": "Si6–F9", "group": "F", "length_ang": 1.711, "bond_order": 0.47, "charge": -0.59, "hydrogen_bonds_accepted": 1, "angle_from_the_leaving_atom": 87}, {"atoms": "Si6–F10", "group": "F", "length_ang": 1.691, "bond_order": 0.52, "charge": -0.62, "hydrogen_bonds_accepted": 0, "angle_from_the_leaving_atom": 83}, {"atoms": "Si6–O17", "group": "OH", "length_ang": 1.75, "bond_order": 0.56, "charge": -0.84, "hydrogen_bonds_accepted": 1, "angle_from_the_leaving_atom": 87}]}, {"point": "saddle 5", "what": "Between the two ends of its descents, Si6–O5 breaks.", "unstable_mode_per_cm": "38i", "that_mode_mostly_changes": ["O5–Si6"], "free_energy_at_25_C_kJ_per_mol": {"ωB97M-V": 28.7, "PBE0-D3(BJ)": 38.9, "r²SCAN-D4": 25.6, "LC-ωPBE-D3(BJ)": 35.5, "ωB97M-V in C-PCM": 40.1}, "energy_without_thermal_terms_by_ωB97M-V_kJ_per_mol": -57.6, "centre": "Si6", "centre's_charge": 2.02, "centre's_neighbours": [{"atoms": "Si6–O5", "group": "OH(Si), which leaves", "length_ang": 2.5, "bond_order": 0.13, "charge": -0.88, "hydrogen_bonds_accepted": 0}, {"atoms": "Si6–F7", "group": "F", "length_ang": 1.635, "bond_order": 0.58, "charge": -0.61, "hydrogen_bonds_accepted": 0, "angle_from_the_leaving_atom": 176}, {"atoms": "Si6–F8", "group": "F", "length_ang": 1.663, "bond_order": 0.55, "charge": -0.63, "hydrogen_bonds_accepted": 0, "angle_from_the_leaving_atom": 82}, {"atoms": "Si6–F9", "group": "F", "length_ang": 1.689, "bond_order": 0.5, "charge": -0.59, "hydrogen_bonds_accepted": 1, "angle_from_the_leaving_atom": 85}, {"atoms": "Si6–F10", "group": "F", "length_ang": 1.672, "bond_order": 0.55, "charge": -0.6, "hydrogen_bonds_accepted": 1, "angle_from_the_leaving_atom": 77}, {"atoms": "Si6–O17", "group": "OH", "length_ang": 1.709, "bond_order": 0.62, "charge": -0.85, "hydrogen_bonds_accepted": 1, "angle_from_the_leaving_atom": 81}]}, {"point": "the products' complex", "molecules": "SiHOF₄⁻ + SiH₄O₄ + H₃PO₄ + H₃O⁺ + H₂O", "free_energy_at_25_C_kJ_per_mol": {"ωB97M-V": 15.4, "PBE0-D3(BJ)": 15.2, "r²SCAN-D4": 8.1, "LC-ωPBE-D3(BJ)": 17.6, "ωB97M-V in C-PCM": 26.2}, "energy_without_thermal_terms_by_ωB97M-V_kJ_per_mol": -66.0, "centre": "Si6", "centre's_charge": 2.05, "centre's_neighbours": [{"atoms": "Si6–O5", "group": "OH(Si), which leaves", "length_ang": 3.897, "bond_order": 0, "charge": -0.89, "hydrogen_bonds_accepted": 1}, {"atoms": "Si6–F7", "group": "F", "length_ang": 1.625, "bond_order": 0.61, "charge": -0.59, "hydrogen_bonds_accepted": 0}, {"atoms": "Si6–F8", "group": "F", "length_ang": 1.715, "bond_order": 0.49, "charge": -0.61, "hydrogen_bonds_accepted": 1}, {"atoms": "Si6–F9", "group": "F", "length_ang": 1.671, "bond_order": 0.54, "charge": -0.64, "hydrogen_bonds_accepted": 0}, {"atoms": "Si6–F10", "group": "F", "length_ang": 1.655, "bond_order": 0.56, "charge": -0.57, "hydrogen_bonds_accepted": 1}, {"atoms": "Si6–O17", "group": "OH", "length_ang": 1.662, "bond_order": 0.7, "charge": -0.87, "hydrogen_bonds_accepted": 1}]}], "barrier": {"at_25_C_kJ_per_mol": {"ωB97M-V": 34.6, "PBE0-D3(BJ)": 38.9, "r²SCAN-D4": 28.3, "LC-ωPBE-D3(BJ)": 35.5, "ωB97M-V in C-PCM": 49.7}, "range_over_the_methods_kJ_per_mol": 21.4, "that_range_as_percent_of_ωB97M-V's_barrier": 62, "by_ωB97M-V_it_runs": "from the separate reactants to saddle 1", "its_parts_by_ωB97M-V_kJ_per_mol": {"energy_in_a_vacuum": -45.4, "the_continuum": 5.5, "zero_point_energy": 11.6, "thermal_enthalpy": -5.0, "minus_T_times_entropy": 67.9}, "the_same_rise_by_the_structures'_B3LYP-D4_kJ_per_mol": 9.4}, "rates": [{"celsius": 25, "barrier_by_ωB97M-V_kJ_per_mol": 34.6, "log10_of_the_rate_per_second_with_1_mol_per_L_of_etchant_with_its_parts_together": {"ωB97M-V": 6.7, "PBE0-D3(BJ)": 6.0, "r²SCAN-D4": 7.8, "LC-ωPBE-D3(BJ)": 6.6, "ωB97M-V in C-PCM": 4.1}}, {"celsius": 80, "barrier_by_ωB97M-V_kJ_per_mol": 47.4, "log10_of_the_rate_per_second_with_1_mol_per_L_of_etchant_with_its_parts_together": {"ωB97M-V": 5.9, "PBE0-D3(BJ)": 5.1, "r²SCAN-D4": 7.1, "LC-ωPBE-D3(BJ)": 5.6, "ωB97M-V in C-PCM": 3.6}}, {"celsius": 160, "barrier_by_ωB97M-V_kJ_per_mol": 66.1, "log10_of_the_rate_per_second_with_1_mol_per_L_of_etchant_with_its_parts_together": {"ωB97M-V": 5.0, "PBE0-D3(BJ)": 4.3, "r²SCAN-D4": 5.9, "LC-ωPBE-D3(BJ)": 4.7, "ωB97M-V in C-PCM": 3.2}}], "net_reaction": {"about": "That bond's reaction with the neutral reagent, between separate molecules in the continuum with no explicit water, each at 1 mol/L but for water, which is pure. Against eight measured equilibria, ωB97M-V's net reactions are 28 kJ/mol (109%) too favourable for the four in which HF replaces a borate's OH, and 6 (47%) off on average for the rest. Against the NBS tables (Wagman et al., J. Phys. Chem. Ref. Data 11, Suppl. 2, 1982), ωB97M-V in SMD hydrates a lone HF 14 kJ/mol (43%) too weakly, and a water 4 kJ/mol (16%) too strongly, which by itself makes the side with HF too high.", "smiles": "F + O[Si](O)(O)O[Si](F)(F)F >> F[Si](F)(F)F + O[Si](O)(O)O", "free_energy_at_25_C_kJ_per_mol": {"ωB97M-V": -12.5, "PBE0-D3(BJ)": -11.0, "r²SCAN-D4": -15.7, "LC-ωPBE-D3(BJ)": -8.5, "CCSD(T)": -12.9, "ωB97M-V in C-PCM": -8.7}, "energy_without_thermal_terms_by_ωB97M-V_kJ_per_mol": -4.9}, "other_saddles_or_held_points": {"about": "These are the structures' own B3LYP-D4 energies, with no thermal terms, above the reactants' complex. None is on the paths above.", "list": [{"between": ["the products' complex", "intermediate 3"], "is_a_saddle": true, "energy_kJ_per_mol": 20.3, "changing_bonds_ang": ["O–Si 2.59", "O–H 1.07", "O–H 1.41"]}]}, "starts_in_the_search": 9448, "series": ["Si–OSi(OH)₃, with OH or F on the centre, in which what changes is the number of F groups on the centre", "SiF–OSi(OH)₃, with F or OSi(OH)₃ on the centre, in which what changes is the number of OSi(OH)₃ groups on the centre", "SiF₃ bound to another Si through O, in which what changes is the group that leaves", "SiF₃ bound to a glass's dopant through O, in which what changes is the group that leaves", "MF₃–OM(OH)₃, in which what changes is the element M", "MF₃–OSi(OH)₃, in which what changes is the element M", "SiF₃–OSi(OH)₃ with each etchant"], "structures_ang": {"the separate cluster": ["O -0.281 1.280 1.276", "Si -0.908 -0.029 0.536", "O -2.305 0.234 -0.246", "O -1.263 -1.268 1.523", "O 0.275 -0.456 -0.522", "Si 1.671 -0.263 -1.237", "F 1.926 1.240 -1.670", "F 1.758 -1.148 -2.545", "F 2.882 -0.685 -0.307", "H -0.795 1.749 1.951", "H -2.367 0.950 -0.896", "H -0.592 -1.604 2.136"], "the reactants' complex": ["O -0.307 -2.139 -1.471", "Si -1.460 -1.263 -0.754", "O -1.203 -1.280 0.862", "O -2.930 -1.804 -1.196", "O -1.437 0.301 -1.241", "Si -2.007 1.696 -1.712", "F -3.546 1.535 -2.100", "F -1.329 2.255 -3.028", "F -2.006 2.814 -0.592", "F 0.666 2.278 -1.080", "O 3.589 -2.226 1.312", "P 2.286 -1.359 1.009", "O 2.072 -1.427 -0.487", "O 1.144 -2.182 1.749", "O 2.427 0.019 1.600", "O -1.622 1.000 2.204", "O 1.981 0.574 -2.057", "O 0.743 1.862 1.355", "H 0.623 -1.979 -1.154", "H -1.443 -0.475 1.394", "H -3.174 -2.729 -1.039", "H 0.676 2.058 0.346", "H 3.917 -2.166 2.226", "H 2.040 -0.220 -1.406", "H 0.226 -1.879 1.500", "H -2.373 1.544 1.913", "H -1.705 0.933 3.169", "H 1.345 1.377 -1.608", "H 1.544 0.248 -2.863", "H -0.156 1.560 1.682", "H 1.420 1.075 1.470"], "saddle 1": ["O -0.405 -2.291 -1.389", "Si -1.516 -1.368 -0.661", "O -1.238 -1.350 0.954", "O -2.943 -2.038 -1.071", "O -1.448 0.188 -1.157", "Si -1.887 1.597 -1.743", "F -1.294 2.017 -3.157", "F -2.021 2.807 -0.720", "F -3.440 1.400 -2.139", "F 0.358 2.097 -1.222", "O 3.602 -2.177 1.218", "P 2.274 -1.340 0.949", "O 1.999 -1.455 -0.538", "O 1.178 -2.162 1.751", "O 2.416 0.058 1.487", "O -1.589 0.990 2.227", "O 1.914 0.471 -2.122", "O 0.698 1.868 1.228", "H 0.535 -2.098 -1.140", "H -1.434 -0.516 1.458", "H -3.770 -1.605 -0.810", "H 0.545 1.991 0.221", "H 3.975 -2.080 2.111", "H 1.991 -0.321 -1.435", "H 0.241 -1.889 1.534", "H -2.362 1.509 1.945", "H -1.639 0.953 3.197", "H 1.245 1.193 -1.741", "H 2.791 0.884 -2.209", "H -0.171 1.566 1.633", "H 1.396 1.100 1.343"], "intermediate 1": ["O -0.047 -1.763 -1.904", "Si -1.389 -1.558 -1.011", "O -0.965 -1.402 0.576", "O -2.249 -2.925 -1.259", "O -2.291 -0.280 -1.423", "Si -2.478 1.315 -1.735", "F -2.871 1.815 -3.235", "F -2.171 2.370 -0.510", "F -4.098 1.314 -1.312", "F -0.819 1.502 -2.199", "O 1.345 -2.221 1.376", "P 2.501 -1.365 0.776", "O 2.216 -0.888 -0.617", "O 2.866 -0.194 1.748", "O 3.704 -2.369 0.893", "O -1.320 0.959 1.813", "O 1.443 1.528 -0.971", "O 1.207 1.836 1.569", "H 0.810 -1.465 -1.521", "H -1.152 -0.547 1.051", "H -3.172 -2.954 -0.966", "H 1.394 2.665 2.037", "H 0.410 -1.930 1.096", "H 1.775 0.561 -0.910", "H 2.248 0.605 1.733", "H -1.813 1.572 1.236", "H -1.796 0.948 2.659", "H 0.552 1.523 -1.427", "H 1.306 1.800 0.003", "H 0.276 1.568 1.795", "H 4.577 -2.021 0.638"], "saddle 2": ["O -1.238 -0.650 2.668", "Si -0.841 -2.008 1.856", "O 0.351 -2.738 2.702", "O -2.125 -3.013 1.807", "O -0.281 -1.630 0.357", "Si -0.901 -1.572 -1.216", "F 0.651 -1.086 -1.729", "F -1.497 -0.661 -2.448", "F -2.469 -1.727 -0.633", "F -0.784 -3.075 -1.820", "O 2.471 1.866 -0.061", "P 1.980 1.058 1.092", "O 2.890 1.368 2.336", "O 0.512 1.374 1.519", "O 2.091 -0.493 0.863", "O -0.713 2.673 -2.479", "O -1.233 1.108 -0.261", "O 1.492 1.315 -2.331", "H -0.656 0.124 2.547", "H 0.736 -3.559 2.361", "H -2.765 -2.839 1.096", "H 1.258 -0.952 0.550", "H 1.922 1.588 -1.429", "H -1.241 2.529 -3.282", "H -0.210 1.329 0.761", "H -2.134 1.195 0.087", "H -0.633 3.636 -2.384", "H 2.705 0.854 3.143", "H 0.658 1.886 -2.451", "H 1.174 0.380 -2.193", "H -1.170 1.721 -1.029"], "intermediate 2": ["O -3.067 -0.165 2.135", "Si -1.615 -0.142 1.383", "O -1.025 -1.704 1.282", "O -0.535 0.647 2.320", "O -1.733 0.548 -0.049", "Si -2.531 0.350 -1.556", "F -1.551 1.646 -2.184", "F -3.784 1.401 -1.213", "F -3.071 0.075 -3.131", "F -3.370 -1.013 -1.022", "O 1.373 -0.100 -1.269", "P 1.708 1.279 -0.790", "O 3.138 1.763 -1.241", "O 1.774 1.414 0.768", "O 0.704 2.365 -1.265", "O 2.934 -0.530 2.098", "O -1.071 -0.846 -2.045", "O 1.424 -1.980 0.501", "H -3.144 -0.602 2.996", "H -1.581 -2.359 0.830", "H 0.235 1.041 1.868", "H -0.204 2.060 -1.582", "H 0.465 -1.940 0.852", "H 3.897 -0.647 2.036", "H 2.314 0.720 1.266", "H -0.154 -0.562 -1.777", "H 2.728 -0.500 3.047", "H 3.319 1.713 -2.197", "H 1.447 -1.313 -0.268", "H 2.017 -1.566 1.202", "H -1.041 -1.052 -2.994"], "saddle 3": ["O -2.886 -2.194 -0.620", "Si -1.474 -1.589 -0.100", "O -0.134 -2.334 -0.717", "O -1.457 -1.811 1.496", "O -1.342 0.046 -0.425", "Si -1.415 0.829 -2.085", "F -1.049 2.296 -1.342", "F -1.620 -0.733 -2.693", "F -1.273 1.475 -3.613", "F -3.051 1.086 -1.969", "O 1.776 1.072 0.044", "P 0.977 1.911 1.022", "O -0.368 1.325 1.393", "O 0.812 3.382 0.442", "O 1.753 2.139 2.378", "O 0.915 -1.513 2.864", "O 0.469 0.496 -2.169", "O 2.051 -1.405 0.537", "H -3.137 -2.024 -1.542", "H 0.001 -2.287 -1.678", "H -0.632 -1.700 2.026", "H 2.678 2.431 2.290", "H 1.331 -1.837 -0.012", "H 0.988 -0.670 3.344", "H 0.222 3.390 -0.339", "H 1.020 0.725 -1.358", "H 1.154 -2.204 3.504", "H -0.938 0.665 0.431", "H 1.997 -0.391 0.327", "H 1.734 -1.492 1.500", "H 0.897 0.913 -2.935"], "intermediate 3": ["O -2.862 -2.136 -0.719", "Si -1.483 -1.535 -0.120", "O -0.123 -2.245 -0.731", "O -1.577 -1.709 1.484", "O -1.281 0.081 -0.474", "Si -1.334 0.914 -2.163", "F -0.870 2.324 -1.389", "F -1.577 -0.621 -2.791", "F -1.256 1.605 -3.670", "F -2.954 1.209 -1.963", "O 1.863 1.149 -0.068", "P 1.092 1.968 0.949", "O -0.251 1.397 1.335", "O 0.935 3.467 0.434", "O 2.039 2.132 2.207", "O 0.868 -1.432 2.763", "O 0.530 0.548 -2.274", "O 2.070 -1.323 0.457", "H -3.031 -2.008 -1.667", "H -0.104 -3.210 -0.842", "H -0.751 -1.628 2.019", "H 1.635 2.567 2.979", "H 1.343 -1.737 -0.097", "H 0.938 -0.586 3.237", "H 0.281 3.530 -0.289", "H 0.752 -0.367 -2.518", "H 1.128 -2.114 3.405", "H -0.883 0.682 0.332", "H 2.049 -0.309 0.232", "H 1.729 -1.394 1.412", "H 1.086 0.784 -1.469"], "saddle 4": ["O -3.132 -1.366 -0.600", "Si -1.963 -0.385 -0.058", "O -1.905 -0.244 1.573", "O -2.117 1.099 -0.684", "O -0.526 -1.053 -0.582", "Si 0.734 -2.214 0.308", "F 1.853 -3.190 1.060", "F 0.503 -3.276 -0.965", "F 0.840 -1.035 1.562", "F -0.595 -2.846 1.130", "O 1.076 3.659 2.171", "P 0.527 2.295 1.626", "O 0.181 2.280 0.172", "O 1.715 1.346 1.994", "O -0.711 1.960 2.532", "O 1.697 0.910 -1.506", "O 1.968 -1.320 -0.597", "O -0.066 -0.469 -3.073", "H -4.065 -1.157 -0.439", "H -1.590 -1.014 2.079", "H -1.376 1.713 -0.458", "H -1.232 1.156 2.245", "H -0.840 -0.143 -3.562", "H 1.107 0.691 -2.266", "H 1.514 0.386 1.807", "H 1.856 -0.115 -1.024", "H 1.144 1.465 -0.877", "H -0.345 -0.913 -1.572", "H 2.875 -1.501 -0.312", "H 0.323 -1.165 -3.628", "H 0.550 4.447 1.944"], "intermediate 4": ["O -3.439 -0.798 -0.067", "Si -2.004 -0.142 0.300", "O -1.591 -0.280 1.884", "O -2.129 1.426 -0.076", "O -0.768 -0.824 -0.589", "Si 0.490 -2.293 -0.140", "F 1.489 -3.554 0.286", "F -0.118 -3.082 -1.488", "F 0.995 -1.336 1.186", "F -0.792 -2.836 0.819", "O 1.732 3.325 2.279", "P 1.016 2.031 1.766", "O 0.463 2.249 0.397", "O 2.111 0.909 1.812", "O -0.087 1.709 2.833", "O 1.542 0.981 -1.618", "O 1.677 -1.441 -1.103", "O -0.616 0.224 -3.010", "H -3.573 -1.755 0.021", "H -1.224 -1.134 2.172", "H -1.292 1.935 0.029", "H -0.696 0.953 2.583", "H -1.361 0.806 -3.235", "H 0.812 0.938 -2.292", "H 1.779 0.009 1.536", "H 1.648 -0.050 -1.331", "H 1.157 1.492 -0.833", "H -0.725 -0.521 -1.546", "H 1.849 -1.863 -1.958", "H -0.496 -0.361 -3.776", "H 2.150 3.283 3.159"], "saddle 5": ["O -3.589 -0.733 -0.105", "Si -2.091 -0.162 0.189", "O -1.632 -0.388 1.761", "O -2.060 1.435 -0.112", "O -1.045 -1.018 -0.732", "Si 0.819 -2.472 0.080", "F 1.962 -3.476 0.680", "F 0.140 -3.543 -0.996", "F 1.214 -1.149 1.054", "F -0.413 -2.797 1.163", "O 1.419 3.301 2.568", "P 1.004 1.959 1.868", "O 0.530 2.093 0.457", "O 2.284 1.051 1.978", "O -0.097 1.447 2.846", "O 1.457 0.820 -1.607", "O 1.643 -1.666 -1.182", "O -0.632 0.319 -3.110", "H -4.348 -0.345 0.357", "H -1.240 -1.265 1.950", "H -1.187 1.866 0.045", "H -0.709 0.733 2.477", "H -1.309 0.992 -3.289", "H 0.689 0.799 -2.257", "H 2.135 0.152 1.597", "H 1.590 -0.185 -1.367", "H 1.131 1.312 -0.782", "H -0.903 -0.693 -1.651", "H 1.568 -2.099 -2.045", "H -0.448 -0.104 -3.964", "H 2.119 3.816 2.128"], "the products' complex": ["O -3.824 -0.002 0.672", "Si -2.233 -0.124 0.363", "O -1.315 0.828 1.349", "O -1.900 0.289 -1.175", "O -1.822 -1.694 0.602", "Si 1.767 -1.205 2.043", "F 2.176 -2.059 3.363", "F 0.310 -0.738 2.818", "F 3.219 -1.571 1.303", "F 2.187 0.396 2.026", "O 1.488 3.741 -1.413", "P 1.131 2.418 -0.647", "O 0.574 1.336 -1.514", "O 2.536 2.089 -0.032", "O 0.151 2.820 0.502", "O 1.239 -1.166 -1.690", "O 0.933 -1.890 0.779", "O -0.950 -1.819 -2.824", "H -4.269 0.858 0.619", "H -0.777 0.368 2.033", "H -1.031 0.733 -1.354", "H -0.440 2.076 0.850", "H -1.517 -1.178 -2.343", "H 0.395 -1.519 -2.172", "H 2.520 1.453 0.721", "H 1.190 -1.505 -0.733", "H 1.096 -0.165 -1.629", "H -2.302 -2.229 1.253", "H -0.050 -1.917 0.836", "H -1.287 -2.696 -2.580", "H 0.804 4.070 -2.025"]}, "run_times": ["search by a learned potential (OrbMol-v2) plus a model of solvation (31 atoms): 864 s on 32 vCPUs (AMD EPYC).", "convergence of saddles, with the descents to their ends, by B3LYP-D4 in C-PCM water, in PySCF, 6 runs (31 atoms): 976 to 1,220 s each on 16 vCPUs (AMD EPYC, Intel Xeon).", "relaxation of the lowest candidates by B3LYP-D4 in C-PCM water, in PySCF, 9 runs (31 atoms): 70 to 1,241 s each on 16 vCPUs (AMD EPYC).", "vibrations by B3LYP-D4 in C-PCM water, in PySCF, 11 runs (31 atoms): 1,102 to 1,674 s each on 32 vCPUs (AMD EPYC, Intel Xeon).", "def2-TZVPD single points in PySCF, in four functionals in SMD water, and in ωB97M-V also in C-PCM and a vacuum, 13 runs (31 atoms): 1,194 to 1,615 s each on 8 vCPUs (AMD EPYC, Intel Xeon).", "search by a learned potential (OrbMol-v2) plus a model of solvation, 3 runs (12 to 19 atoms): 83 to 689 s each on 16 vCPUs (AMD EPYC, Intel Xeon).", "relaxation of the lowest candidates by B3LYP-D4 in C-PCM water, in PySCF, 4 runs (2 to 12 atoms): 12 to 435 s each on 4 vCPUs (AMD EPYC, Intel Xeon).", "vibrations by B3LYP-D4 in C-PCM water, in PySCF, 3 runs (12 to 19 atoms): 113 to 307 s each on 16 vCPUs (AMD EPYC, Intel Xeon).", "relaxation of the lowest candidates by B3LYP-D4 in C-PCM water, in PySCF, 2 runs (19 atoms): 194 to 320 s each on 8 vCPUs (AMD EPYC, Intel Xeon).", "def2-TZVPD single points in PySCF, in four functionals in SMD water, and in ωB97M-V also in C-PCM and a vacuum, 6 runs (2 to 19 atoms): 11 to 429 s each on 4 vCPUs (AMD EPYC, Intel Xeon).", "search by a learned potential (OrbMol-v2) plus a model of solvation, 3 runs (2 to 9 atoms): 11 to 208 s each on 4 vCPUs (AMD EPYC, Intel Xeon).", "vibrations by B3LYP-D4 in C-PCM water, in PySCF, 3 runs (2 to 9 atoms): 7 to 62 s each on 4 vCPUs (AMD EPYC)."]}